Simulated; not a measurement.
{"formula": "NiInSn3", "space_group": "C2/m", "property": "optical response and colour of a metal", "method": {"name": "r²SCAN", "program": "dft", "known_error": "In our tests on 21 metals, its reflectance near 633 nm missed the measured one by 4 percentage points in the median, but by 19 to 28 in copper, TiN and AuAl₂, and in an earlier test by 38 in VN."}, "notes": ["The spectrum is that of independent particles, without local fields or spin–orbit coupling. The free electrons' damping isn't calculated, but taken as 0.1 eV. The transitions between bands are smeared by 0.1 eV, and their lifetimes, which would smooth peaks and dips, are left out.", "A reflectance is a flat surface's at normal incidence, and the colour is that of its mirror reflection in daylight. They and ε are means over polarisations. The film is free-standing and has that mean ε, and the sunlight is AM1.5G. The sphere is far smaller than the wavelength, and a value for a range is a mean over photon energy.", "The lowest plasmon is taken as the first energy at which ε₁ rises through zero with an ε₂ under 2, or under 5 if that zero is sharp. The strongest peak of energy loss can lie far higher. Over 8 eV ε₁ often grazes zero, so the plasmon can be many eV wide, and another zero could have counted. Its energy hasn't been tested against measurement.", "The remaining notes are on the crystal's structure and ground state.", "r²SCAN puts grey tin, the reference for Sn, about 0.1 eV per atom too far below white tin, the metal (against the real difference in Mehl et al., arXiv:2010.07168). So a metal's formation energy can be about 0.1 eV too high for each Sn atom, as our fit to measured intermetallics also finds, with a wide scatter. That changes its energy above the hull only where elemental Sn is a competing phase."], "values": {"unscreened_plasma_energy_of_free_electrons_eV": 4.08, "least_unscreened_plasma_energy_over_polarisations_eV": 3.72, "polarisation_of_plasmon_and_onset": "in the direction in which the crystal conducts best", "lowest_plasmon_eV": 13.41, "interband_onset_eV": null, "reflectance_percent": {"450 nm": 72, "550 nm": 73, "633 nm": 73, "650 nm": 74}, "permittivity_at_633_nm": {"ε1": -20, "ε2": 36}, "interband_ε2": {"0.5 eV": 103, "0.75 eV": 85, "1 eV": 79, "1.25 eV": 80, "1.5 eV": 62, "2 eV": 35, "3 eV": 16, "5 eV": 4.4}, "plasmonic_quality_−ε1/ε2_at_633_nm": 0.56, "colour_CIELAB": {"L*": 88, "a*": 0, "b*": 1, "C*": 1}, "sunlight_absorbed_by_an_opaque_piece_percent": 26, "daylight_through_a_10_nm_film_percent": 11, "width_of_hyperbolic_range_eV": 0.0, "absorption_of_a_small_sphere_in_water_um2_per_um3": {"400 to 700 nm": 8.2, "700 to 1350 nm": 2.0}, "mean_interband_ε2_from_800_to_2500_nm": 81}, "structure": {"cell": {"a": 10.623, "b": 8.33, "c": 6.525, "beta": 127.7}, "sites": [["Ni", "4i", 0.2426, 0, 0.3742], ["In", "4i", 0.452, 0, 0.2352], ["Sn", "4i", 0.0577, 0, 0.8341], ["Sn", "8j", 0.2379, 0.3014, 0.2667]], "relaxed_in": "r²SCAN", "starting_structure": "a calculated one from the Alexandria database"}, "ground_state": {"method": "r²SCAN", "program": "dft", "energy_above_hull_meV_per_atom": 138, "magnetic_order": "none"}, "notes_on_the_results": {"notes": ["The free electrons' plasma energy is 4.08 eV (4.5 at 20° from a, 4.0 along b and 3.7 at 18° from c). The plasmon is given for light polarised in the direction in which the crystal conducts best. With the transitions between bands, the lowest plasmon lies at 13.41 eV, where that polarisation's ε₁ rises through zero and ε₂, with the free electrons' part, is 0.39.", "For light polarised in the direction in which the crystal conducts best, the ε₂ of the transitions between bands is already over 1 at 0.3 eV, the lowest energy that is looked at, so no onset is given. A clear window, in which it stays under 1 just above the plasmon, is looked for only where the plasmon lies under 5 eV.", "The absorption of a small sphere of it in water has no strong, clear peak between 0.5 and 5 eV, but rises to 71 μm² per μm³ by 5 eV. The sphere's plasmon needs ε₁ near −3.5 and a small ε₂.", "From 0.44 eV to 1.33 eV, ε₁ is negative for one polarisation and positive for another. But to count as hyperbolic it has to be larger in size than ε₂ in both, and no such range is 0.05 eV wide. Within that stretch it comes nearest at 1.18 eV, where ε is −20 + 81i at 9° from a and 21 + 86i nearly perpendicular to the ab plane."]}, "run_times": {"this_property": ["r²SCAN single point with independent-particle optics (10 atoms, 256 k-points, 128-point k-mesh for the optics, 149 bands, k·p interpolation between the k-points): 5.1 min on 4 vCPUs (Intel Xeon)."]}}